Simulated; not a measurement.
{"subject": "Diffusion of one Ru adatom on Mo(110) with Pd in a quarter of its top layer", "series": ["Adatoms on Mo(110) with Pd in a quarter of its top layer, in which the adatom changes", "Ru adatoms on Mo(110), with a solute in a quarter of its top layer, in which the solute changes"], "substrate": "The cell has Mo₆₀Pd₄ and one adatom, in 10.89 × 10.89 Å at 109°, and is 22.2 Å high. It was cut from the bcc crystal (a = 3.143 Å in r²SCAN+rVV10), with close-packed rows along x, and its lowest 32 atoms are held. The added element's arrangement is a chosen model, p(2×2), and wasn't compared with others, such as mixed, clustered or misfitted ones. The clean slab was relaxed in each semilocal method, also from one random shake, which found nothing lower by over 0.02 eV. No other reconstruction was tried, whatever the real face does.", "method": {"r²SCAN+rVV10": "Plane-wave PAW in the DFT code, with a cutoff of 450 eV (the middle of a smooth one), 3 × 3 k-points centred on Γ, Gaussian smearing of 0.15 eV extrapolated to zero, and a dipole correction. Spin is collinear, with a free moment. Each site and saddle is converged to 0.03 eV/Å on DFT's own forces, and each saddle's DFT curvature along its path is negative or nearly zero, unless a doubt says otherwise. Forces had an SCF tolerance of 1e-6 eV an atom, which is looser than the default. Each energy had the default, and the program's search for lower electronic states.", "PBEsol": "Converged in the same way at its own lattice constant (-0.4%), with a cutoff of 420 eV. Its points began at r²SCAN+rVV10's, and it had no search of its own for other sites or paths.", "RPBE": "Converged in the same way at its own lattice constant (+1.0%), with a cutoff of 420 eV. Its points began at r²SCAN+rVV10's, and it had no search of its own for other sites or paths.", "search": "The learned potential PET-MAD-S v1.6.0 and then PET-OMat-S v1.0.0, corrected to this case's 29 r²SCAN+rVV10 points, proposed the structures. From 14 unlike places it found 2 sites and traced 4 paths between sites, and 5 exchanges with one surface atom, of which DFT followed the lowest if it came within about 0.6 eV of the hops. Every energy here is DFT's, but which sites a saddle joins, and the stability of each point in other directions, rest on that corrected potential.", "left_out": "The energies have no zero-point or thermal part, and no spin–orbit coupling. The cell is neutral, and the surface has no defects but those named."}, "known_errors": ["No measurement on a strained, capped, alloyed or partly covered metal was compared. Against 87 measured barriers on flat faces, mostly of metals, r²SCAN+rVV10's median error is 26% (0.08 eV), more often too high than too low, which misses our mark of 20%. Between cases that share an adatom or a substrate and differ by over 0.1 eV, it has the right order in 169 of 186 pairs, with a mean error of 47% of the mean difference. The measurements have errors too, and those of different laboratories sometimes differ severalfold. On the 67 that all three have, the median errors are 25% in r²SCAN+rVV10, 26% in PBEsol and 19% in RPBE.", "Against 26 measured adsorption energies of metal atoms, nearly all on metals, r²SCAN+rVV10's median error is 26% (0.53 eV; always guessing the measured median gives 15%), and it binds too strongly in 21. That misses our mark of 10%.", "A harder search from other starts, begun on another potential, was made for 24 random cases of this sort. It changed none of 31 barriers by over 0.03 eV, and 2 more had a value in only one of the searches. Rearranged structures are only met by chance, and it met one over 0.1 eV below the usual search's lowest in 1 of those cases. In one its lowest site was 1.6 eV (20%) higher.", "In 15 random cases on flat metals, two more layers with a finer k-mesh and more vacuum changed barriers by a mean of 0.01 eV (2% of their mean size) and at most 0.03 eV, and adsorption energies by a mean of 0.04 eV (1% or less of their mean size) and at most 0.14 eV. In 1 case the larger cell gave no barrier. In one more the two cells' lowest sites were unlike structures, 2.8 eV apart.", "In 11 random cases on flat metals, a wider cell changed barriers by a mean of 0.01 eV (3% of their mean size) and at most 0.07 eV, and adsorption energies by a mean of 0.04 eV (1% of their mean size) and at most 0.11 eV. In one more the two cells' lowest sites were unlike structures, 1.1 eV apart."], "meanings": "An adsorption energy is from the clean slab and the free atom, and is negative where the atom binds. A barrier for hopping is the highest saddle on the lowest route that was found from the adatom's lowest site to a copy of it, less that site's energy. A structure counts as rearranged, and not as a site, if an atom of the slab has left its place, or if the adatom lies over 2 Å below where it would touch the slab from above (by covalent radii). In an exchange the adatom takes a surface atom's place, and that atom becomes the adatom. Its barrier also counts from the lowest site.", "energies_eV": {"barrier for hopping, in the easiest direction": {"r²SCAN+rVV10": 1.249, "PBEsol": 1.242, "RPBE": 1.216}, "barrier for exchange with a surface atom": {"r²SCAN+rVV10": 0.924, "PBEsol": 0.891, "RPBE": 0.76}, "adsorption energy": {"r²SCAN+rVV10": -6.08, "PBEsol": -7.059, "RPBE": -5.615}}, "agreement_between_methods": ["The barrier for hopping spans 0.033 eV among these 3 methods, or 3% of their mean size.", "The adsorption energy spans 1.444 eV among these 3 methods, or 23% of their mean size.", "Of the easiest hop and exchange, exchange is lower in r²SCAN+rVV10, PBEsol and RPBE.", "They agree on the sign of each energy that more than one of them gives."], "rates_per_second": {"about": "At 25, 100, 250 and 400 °C, for crossing one copy of that saddle from the site that its barrier counts from, by transition-state theory with no tunnelling or recrossing. Every method takes r²SCAN+rVV10's prefactors, which treat the adatom alone, on a held slab, as a quantum harmonic oscillator. The prefactors haven't been checked against measurements, and an error of 0.1 eV in a barrier changes a rate 49-fold at 25 °C and 5.6-fold at 400 °C.", "hopping, in the easiest direction": {"prefactor": "1.9e12, 1.9e12, 1.9e12, 1.9e12 (from vibrations of 2.4, 3.3 and 6.8 THz at the site, and 3.9 and 7.1 THz across the saddle)", "r²SCAN+rVV10": "1.5e-9, 2.6e-5, 1.8e0, 8.5e2", "PBEsol": "1.9e-9, 3.2e-5, 2.1e0, 9.6e2", "RPBE": "5.3e-9, 7.2e-5, 3.7e0, 1.5e3", "fastest_over_slowest": "3.6, 2.8, 2.1, 1.8"}, "exchange with a surface atom": {"prefactor": "1.9e12, 1.9e12, 1.9e12, 1.9e12 (assumed to be that for hopping in the easiest direction, so these rates may be tenfold off or more)", "r²SCAN+rVV10": "4.6e-4, 6.3e-1, 2.4e3, 2.3e5", "PBEsol": "1.7e-3, 1.8e0, 5.0e3, 4.1e5", "RPBE": "2.7e-1, 1.0e2, 9.1e4, 3.9e6", "fastest_over_slowest": "5.9e2, 1.6e2, 38, 17"}}, "routes_in_r²SCAN+rVV10": {"barrier for hopping, in the easiest direction": "Routes of this height span the whole plane. On the corrected potential one of them has 2 moves, of 3.0 and 2.4 Å, and advances by (5.5, 0.0) Å.", "barrier for exchange with a surface atom": "On the corrected potential the Pd atom that is pushed out ends 3.3 Å from where the adatom was."}, "sites_and_saddles_in_r²SCAN+rVV10": {"lowest site": {"place": "0.3 Å from a long bridge (the lattice's own site)", "nearest_neighbours_A": "2 Mo at 2.36, 1 Mo at 2.65", "height_over_the_clean_slab's_outermost_atom_A": 1.63, "most_displaced_atom_of_the_slab": "Pd, by 0.18 Å", "adatom's_Bader_charge_e": -0.51, "adatom's_Hirshfeld_moment_muB": 0.0, "change_in_the_work_function_eV": -0.24, "atoms_around_the_adatom_A": "Ru 0.00 0.00 0.00; Mo 0.69 1.47 -1.71; Mo -1.15 -1.14 -1.71; Mo 1.66 -1.17 -1.71; Pd -2.02 1.42 -1.45; Mo -0.24 0.17 -3.83; Pd 3.41 1.50 -1.65; Pd -0.28 -3.71 -1.65"}, "saddle of the hop": {"energy_over_the_lowest_site_eV": 1.249, "place": "a short bridge", "nearest_neighbours_A": "1 Mo at 2.16", "height_over_the_clean_slab's_outermost_atom_A": 1.74, "most_displaced_atom_of_the_slab": "Pd, by 0.28 Å", "adatom's_Bader_charge_e": -0.32, "adatom's_Hirshfeld_moment_muB": 0.0, "change_in_the_work_function_eV": -0.28, "adatom's_rough_share_of_the_motion_along_the_path": 0.9, "atoms_around_the_adatom_A": "Ru 0.00 0.00 0.00; Mo -1.27 0.08 -1.75; Pd 1.71 0.09 -1.85; Mo -0.32 -2.45 -1.81; Mo 0.51 2.50 -1.80; Mo 2.35 -2.54 -1.83; Mo -2.19 2.69 -1.86; Mo 0.50 -1.21 -3.97"}, "saddle of the exchange": {"energy_over_the_lowest_site_eV": 0.924, "nearest_neighbours_A": "1 Mo at 2.37, 2 Mo at 2.47, 1 Pd at 2.57", "height_over_the_clean_slab's_outermost_atom_A": 1.31, "most_displaced_atom_of_the_slab": "Pd, by 1.71 Å, with its neighbours 1 Ru at 2.57, 2 Mo at 2.62, 1 Mo at 2.63 Å", "adatom's_Bader_charge_e": -0.53, "adatom's_Hirshfeld_moment_muB": 0.0, "change_in_the_work_function_eV": -0.04, "adatom's_rough_share_of_the_motion_along_the_path": 0.35, "atoms_around_the_adatom_A": "Ru 0.00 0.00 0.00; Mo -1.09 -1.54 -1.44; Mo 1.73 -1.06 -1.41; Mo -1.57 1.28 -1.41; Pd 1.48 2.10 0.02; Mo -0.06 -0.09 -3.57; Mo 3.50 1.23 -1.42; Mo -0.01 3.71 -1.42"}, "end of the exchange": {"nearest_neighbours_A": "1 Mo at 2.56, 2 Mo at 2.57, 1 Pd at 2.59, 1 Mo at 2.70, 1 Mo at 2.71, 1 Mo at 2.73, 1 Mo at 3.00, 2 Mo at 3.01", "height_over_the_clean_slab's_outermost_atom_A": -0.16, "most_displaced_atom_of_the_slab": "Pd, by 2.35 Å, with its neighbours 1 Mo at 2.55, 1 Ru at 2.59, 1 Mo at 2.76, 1 Mo at 2.77 Å", "place": "in the place of the atom that it pushed out", "adatom's_Bader_charge_e": -0.7, "adatom's_Hirshfeld_moment_muB": 0.0, "change_in_the_work_function_eV": -0.14, "atoms_around_the_adatom_A": "Ru 0.00 0.00 0.00; Mo -2.56 0.12 0.06; Mo -0.83 -1.18 -2.13; Mo 0.98 -2.38 0.05; Pd 1.03 1.43 1.90; Mo -0.72 2.60 0.10; Mo 2.70 0.17 0.09; Mo 1.04 1.46 -2.05; Mo -1.67 1.41 -2.06; Mo 1.89 -1.11 -2.06; Mo -1.73 -2.47 0.00; Mo 2.03 2.86 0.04"}, "other site 1": {"energy_over_the_lowest_site_eV": 0.225, "place": "0.2 Å from a long bridge (the lattice's own site)", "nearest_neighbours_A": "1 Mo at 2.32, 1 Pd at 2.54, 2 Mo at 2.58", "height_over_the_clean_slab's_outermost_atom_A": 1.54, "most_displaced_atom_of_the_slab": "Pd, by 0.52 Å", "adatom's_Bader_charge_e": -0.48, "adatom's_Hirshfeld_moment_muB": 0.0, "change_in_the_work_function_eV": -0.18, "atoms_around_the_adatom_A": "Ru 0.00 0.00 0.00; Mo -0.94 -1.33 -1.66; Pd 1.27 1.81 -1.26; Mo 1.81 -0.89 -1.60; Mo -1.45 1.41 -1.60; Mo 0.09 0.14 -3.77; Mo 0.10 -3.79 -1.64; Mo -3.61 -1.17 -1.64"}}, "clean_surface": {"work_function_eV": {"r²SCAN+rVV10": 4.67, "PBEsol": 4.67, "RPBE": 4.4}, "top_layer's_d_band_centre_from_the_Fermi_level_eV": {"r²SCAN+rVV10": {"Mo": -0.23, "Pd": -2.75}}}, "free_atom": {"moment_muB": {"r²SCAN+rVV10": 4.0, "PBEsol": 4.0, "RPBE": 4.0}}, "run_times": ["r²SCAN+rVV10 relaxation of a bulk metal in the DFT code (1 atoms): 9 s on 8 vCPUs (AMD EPYC).", "r²SCAN+rVV10 relaxation of a clean slab (64 atoms): 507 s on 16 vCPUs (AMD EPYC).", "search for sites and paths on the learned potential PET-MAD-S v1.6.0 (65 atoms): 353 s on 8 vCPUs (AMD EPYC).", "r²SCAN+rVV10 single points that steer the search in the DFT code, 6 runs (65 atoms): 327 to 842 s each on 16 vCPUs (AMD EPYC, Intel Xeon, Intel Xeon 6975P-C, Intel Xeon Platinum 8488C).", "search for sites and paths on the learned potential PET-OMat-S v1.0.0, corrected to the DFT points so far, 3 runs (65 atoms): 162 to 370 s each on 8 vCPUs (AMD EPYC, Intel Xeon).", "r²SCAN+rVV10 points that settle a minimum, and its search for lower states, in the DFT code, 3 runs (65 atoms): 681 to 2,441 s each on 16 vCPUs (AMD EPYC, Intel Xeon, Intel Xeon 6975P-C).", "r²SCAN+rVV10 points that settle a saddle, and its search for lower states, in the DFT code, 2 runs (65 atoms): 1,572 to 1,973 s each on 16 vCPUs (AMD EPYC 9755, Intel Xeon).", "r²SCAN+rVV10 single point of a clean slab, with the search for lower states, in the DFT code (64 atoms): 923 s on 16 vCPUs (Intel Xeon).", "r²SCAN+rVV10 states of a free atom in the DFT code (1 atoms): 40 s on 8 vCPUs (AMD EPYC).", "r²SCAN+rVV10 single points for the adatom's vibrations in the DFT code, 2 runs (65 atoms): 294 to 689 s each on 16 vCPUs (Intel Xeon, Intel Xeon 6975P-C).", "PBEsol relaxation of a bulk metal in the DFT code (1 atoms): 7 s on 8 vCPUs (AMD EPYC).", "PBEsol relaxation of a clean slab, 2 runs (64 atoms): 37 to 362 s each on 16 vCPUs (AMD EPYC).", "PBEsol single point of a clean slab, with the search for lower states, in the DFT code (64 atoms): 513 s on 16 vCPUs (Intel Xeon).", "PBEsol states of a free atom in the DFT code (1 atoms): 14 s on 8 vCPUs (AMD EPYC).", "PBEsol points that settle a minimum, and its search for lower states, in the DFT code, 2 runs (65 atoms): 568 to 695 s each on 16 vCPUs (Intel Xeon).", "PBEsol points that settle a saddle, and its search for lower states, in the DFT code, 2 runs (65 atoms): 472 to 703 s each on 16 vCPUs (Intel Xeon 6975P-C).", "RPBE relaxation of a bulk metal in the DFT code (1 atoms): 7 s on 8 vCPUs (AMD EPYC).", "RPBE relaxation of a clean slab, 2 runs (64 atoms): 53 to 408 s each on 16 vCPUs (AMD EPYC, Intel Xeon).", "RPBE single point of a clean slab, with the search for lower states, in the DFT code (64 atoms): 373 s on 16 vCPUs (AMD EPYC).", "RPBE states of a free atom in the DFT code (1 atoms): 16 s on 8 vCPUs (AMD EPYC).", "RPBE points that settle a minimum, and its search for lower states, in the DFT code, 2 runs (65 atoms): 319 to 660 s each on 16 vCPUs (AMD EPYC, AMD EPYC 9755).", "RPBE points that settle a saddle, and its search for lower states, in the DFT code, 2 runs (65 atoms): 574 to 1,069 s each on 16 vCPUs (Intel Xeon, Intel Xeon 6975P-C)."]}